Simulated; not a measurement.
{"formula": "Zr4NbC4", "space_group": "I4/m", "property": "surface energy and work function", "of": {"face": "(0 0 1)", "termination": "Zr4NbC4, with Zr4NbC4 at 2.36 Å beneath it as cut"}, "method": {"name": "r²SCAN on a slab", "program": "dft", "known_error": "In our r²SCAN tests on four faces of Fe and Ni, work functions were 0.25 to 1.0 eV too low, and Fe's mean surface energy matched measurement; other magnets' are untested."}, "notes": ["The slab was started in the crystal's magnetic order, and no other was tried at the face.", "The surface stress is rough: in our test on one face of a metal, it went from 0.8 to 1.9 N/m with the mesh and the thickness.", "The cut breaks 22.3 Zr–Zr (3.26 to 3.28 Å), 14.9 Zr–C (2.37 Å) and 14.9 Zr–Nb (3.37 Å) bonds per nm², for the two new faces together.", "The slab is bare and stoichiometric. A learned potential (PET-OMat) chose its cut and starting positions, from which r²SCAN relaxed it. A reconstruction may have been missed, and no other thickness was tried."], "caution": "Some of these results are doubtful; see the notes after them.", "values": {"surface_energy_J_per_m2": 1.71, "work_function_eV": 3.51, "tensile_surface_stress_averaged_over_directions_N_per_m": 2.7, "outer_atoms_move_out_from_slab_middle_A": {"C": 0.01, "Zr": -0.09, "Nb": -0.08}}, "structure": {"cell": {"a": 7.329, "c": 4.724}, "sites": [["Zr", "8h", 0.1912, 0.3913, 0], ["Nb", "2a", 0, 0, 0], ["C", "8h", 0.0943, 0.708, 0]], "relaxed_in": "r²SCAN", "starting_structure": "a calculated one from the Alexandria database", "slab": {"atoms": 45, "thickness_A": 11.8, "surface_cell": {"a": 7.33, "b": 7.33, "gamma": 90.0}}}, "ground_state": {"method": "r²SCAN", "program": "dft", "energy_above_hull_meV_per_atom": 64, "magnetic_order": "ferromagnetic", "kind_of_order_is_decided_in_this_method": false}, "notes_on_the_results": {"notes": ["Those differ slightly, which adds to the error of any difference between the runs, and can by itself fail a check.", "The remaining notes are on the crystal's structure and ground state.", "The magnetic order is undecided, since the lowest states are too close to rank with confidence. DFT often gives a metal weak moments that the real one lacks, so this one's may not be real."]}, "run_times": {"this_property": ["The learned potential PET-OMat, first guess at the structure, which DFT may not use (9 atoms): 8 s on 4 vCPUs (Intel Xeon).", "The learned potential PET-OMat, screening and relaxations of candidate slabs, 3 runs (at most 96 atoms): from 34 s (1 face) to 4.4 min (14 faces) on 16 vCPUs (AMD EPYC), summing to 5.9 min.", "r²SCAN relaxation in a fixed cell (45 atoms, 25 k-points, spin-polarised, cell with vacuum, 5 steps): 29 s on one H100 GPU.", "r²SCAN single point (45 atoms, 64 k-points, spin-polarised, cell with vacuum): 6.0 min on 4 vCPUs (AMD EPYC 9R45).", "r²SCAN single point (9 atoms, 1,792 k-points, spin-polarised): 2.1 min on 16 vCPUs (AMD EPYC).", "r²SCAN relaxation in a fixed cell, 4 runs (spin-polarised, cell with vacuum): from 1.7 min (27 atoms, 49 k-points, 6 steps) to 5.6 min (36 atoms, 35 k-points, 8 steps) on 16 vCPUs, summing to 12 min.", "r²SCAN single point, 7 runs: from 30 s (27 atoms, 100 k-points, cell with vacuum) to 4.3 min (18 atoms, 910 k-points, spin-polarised) on 16 vCPUs, summing to 13 min.", "Together these used 9.2 vCPU-hours and 29 s of an H100.", "These runs were for 4 cuts of its faces together."]}}